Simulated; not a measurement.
{"formula": "CaMn(HAsO4)2·2H2O", "space_group": "P-1", "property": "infrared spectrum", "method": {"name": "r²SCAN+U+rVV10 (U = 1.7 eV on Mn), from the harmonic vibrations at Γ and the Born charges, with those charges from Berry phases, and with the electronic permittivity in HSE06", "program": "dft", "known_error": "In our tests of r²SCAN on 200 measured infrared and Raman lines of 41 crystals, half of the frequencies were within 1.6% and nine in ten within 7%, soft ones worst, but no intensity was compared with a measurement; none of those tests was on a magnet."}, "notes": ["In our tests HSE06's electronic permittivity was 5% below the measured one in MnO, and 7 to 25% below PBEsol+U's in four oxides.", "By symmetry, the optical modes are 60Ag, seen in Raman spectra alone; and 57Au, seen in infrared spectra alone.", "Only a few kinds of bond are examined in naming a mode's motion, so it may also stretch others.", "The lines are at their harmonic, transverse frequencies. Stability away from Γ wasn't calculated. Intensities are areas, averaged over directions and for a mole of the formula as it's written. A relative one has the largest as 100, and is null where symmetry forbids the line. Only the main shares of the kinetic energy are given.", "The remaining notes are on the crystal's structure and ground state.", "In our tests on oxides of divalent Mn or Ni, the gap in r²SCAN with a U was mostly too narrow, by up to 1.8 eV.", "r²SCAN+U+rVV10 can choose the wrong magnetic order, or give one to a crystal that really has none."], "caution": "Some of these results are doubtful; see the notes after them.", "structure": {"cell": {"a": 6.938, "b": 7.566, "c": 8.389, "alpha": 83.77, "beta": 82.16, "gamma": 81.4}, "sites": [["Ca", "2i", 0.1297, 0.393, 0.1711], ["Mn", "2i", 0.3348, 0.6545, 0.4228], ["H", "2i", 0.1483, 0.1048, 0.9444], ["H", "2i", 0.2432, -0.0336, 0.6857], ["H", "2i", 0.2213, 0.0175, 0.104], ["H", "2i", 0.2924, 1.0176, 0.341], ["H", "2i", 0.4245, 0.716, 0.0524], ["H", "2i", 0.5013, 0.9267, 0.2643], ["As", "2i", 0.1662, 0.2696, 0.5799], ["As", "2i", 0.3654, 0.6324, 0.8185], ["O", "2i", 0.0546, 0.6291, 0.3456], ["O", "2i", 0.1365, 0.1196, 0.0593], ["O", "2i", 0.1602, 0.1925, 0.402], ["O", "2i", 0.1799, 0.5276, 0.9102], ["O", "2i", 0.2333, 0.092, 0.7214], ["O", "2i", 0.3072, 0.765, 0.6534], ["O", "2i", 0.341, 0.403, 0.5729], ["O", "2i", 0.3627, 0.9101, 0.2867], ["O", "2i", 0.4166, 0.7836, 0.9462], ["O", "2i", 0.4222, 0.5092, 0.205]], "relaxed_in": "r²SCAN+U+rVV10 (U = 1.7 eV on Mn)", "starting_structure": "a measured one from the Crystallography Open Database"}, "values": {"infrared_active_lines": 57, "strongest_line_cm-1": 2972, "its_intensity_km_per_mol": 3872, "total_intensity_km_per_mol": 19238, "highest_polar_longitudinal_frequency_cm-1": 3666, "lines": [{"frequency_cm-1": 70, "symmetry": "Ag", "relative_intensity": null, "raman_active": true, "kinetic_energy": "O 53%, As 25%"}, {"frequency_cm-1": 85, "symmetry": "Au", "relative_intensity": 0, "raman_active": false, "kinetic_energy": "O 58%, As 28%"}, {"frequency_cm-1": 88, "symmetry": "Ag", "relative_intensity": null, "raman_active": true, "kinetic_energy": "O 58%, As 30%", "motion": "shifts HAsO₄ groups"}, {"frequency_cm-1": 92, "symmetry": "Au", "relative_intensity": 0, "raman_active": false, "kinetic_energy": "O 51%, Ca 24%, As 18%"}, {"frequency_cm-1": 94, "symmetry": "Ag", "relative_intensity": null, "raman_active": true, "kinetic_energy": "O 49%, As 32%"}, {"frequency_cm-1": 100, "symmetry": "Ag", "relative_intensity": null, "raman_active": true, "kinetic_energy": "As 47%, O 31%", "motion": "shifts HAsO₄ groups"}, {"frequency_cm-1": 105, "symmetry": "Au", "relative_intensity": 0, "raman_active": false, "kinetic_energy": "O 53%, Mn 19%, As 18%"}, {"frequency_cm-1": 114, "symmetry": "Ag", "relative_intensity": null, "raman_active": true, "kinetic_energy": "O 43%, As 34%, Mn 19%", "motion": "shifts HAsO₄ groups"}, {"frequency_cm-1": 117, "symmetry": "Au", "relative_intensity": 0, "raman_active": false, "kinetic_energy": "O 64%, As 23%"}, {"frequency_cm-1": 117, "symmetry": "Ag", "relative_intensity": null, "raman_active": true, "kinetic_energy": "O 64%"}, {"frequency_cm-1": 122, "symmetry": "Ag", "relative_intensity": null, "raman_active": true, "kinetic_energy": "O 53%, As 26%, Mn 16%"}, {"frequency_cm-1": 124, "symmetry": "Au", "relative_intensity": 0, "raman_active": false, "kinetic_energy": "O 49%, As 30%"}, {"frequency_cm-1": 130, "symmetry": "Ag", "relative_intensity": null, "raman_active": true, "kinetic_energy": "O 52%, Ca 22%, As 16%"}, {"frequency_cm-1": 130, "symmetry": "Au", "relative_intensity": 1, "raman_active": false, "kinetic_energy": "O 70%, Mn 15%"}, {"frequency_cm-1": 133, "symmetry": "Ag", "relative_intensity": null, "raman_active": true, "kinetic_energy": "O 83%"}, {"frequency_cm-1": 139, "symmetry": "Au", "relative_intensity": 0, "raman_active": false, "kinetic_energy": "O 73%"}, {"frequency_cm-1": 144, "symmetry": "Ag", "relative_intensity": null, "raman_active": true, "kinetic_energy": "O 39%, Ca 24%, As 18%"}, {"frequency_cm-1": 152, "symmetry": "Au", "relative_intensity": 1, "raman_active": false, "kinetic_energy": "O 77%"}, {"frequency_cm-1": 156, "symmetry": "Ag", "relative_intensity": null, "raman_active": true, "kinetic_energy": "O 62%, Mn 24%"}, {"frequency_cm-1": 160, "symmetry": "Au", "relative_intensity": 0, "raman_active": false, "kinetic_energy": "O 71%, Ca 17%"}, {"frequency_cm-1": 163, "symmetry": "Ag", "relative_intensity": null, "raman_active": true, "kinetic_energy": "O 57%, Ca 19%"}, {"frequency_cm-1": 166, "symmetry": "Ag", "relative_intensity": null, "raman_active": true, "kinetic_energy": "O 59%, As 20%, Mn 16%"}, {"frequency_cm-1": 173, "symmetry": "Au", "relative_intensity": 0, "raman_active": false, "kinetic_energy": "O 80%"}, {"frequency_cm-1": 176, "symmetry": "Ag", "relative_intensity": null, "raman_active": true, "kinetic_energy": "O 66%, Mn 15%"}, {"frequency_cm-1": 180, "symmetry": "Au", "relative_intensity": 2, "raman_active": false, "kinetic_energy": "O 45%, Ca 33%"}, {"frequency_cm-1": 185, "symmetry": "Ag", "relative_intensity": null, "raman_active": true, "kinetic_energy": "O 59%, Mn 22%"}, {"frequency_cm-1": 194, "symmetry": "Ag", "relative_intensity": null, "raman_active": true, "kinetic_energy": "O 68%, Mn 16%"}, {"frequency_cm-1": 199, "symmetry": "Au", "relative_intensity": 0, "raman_active": false, "kinetic_energy": "O 66%, Mn 22%"}, {"frequency_cm-1": 209, "symmetry": "Au", "relative_intensity": 0, "raman_active": false, "kinetic_energy": "O 48%, Mn 26%, As 17%"}, {"frequency_cm-1": 212, "symmetry": "Ag", "relative_intensity": null, "raman_active": true, "kinetic_energy": "O 71%, Mn 17%"}, {"frequency_cm-1": 219, "symmetry": "Au", "relative_intensity": 1, "raman_active": false, "kinetic_energy": "Mn 42%, O 40%"}, {"frequency_cm-1": 224, "symmetry": "Au", "relative_intensity": 1, "raman_active": false, "kinetic_energy": "O 64%, Mn 16%"}, {"frequency_cm-1": 227, "symmetry": "Ag", "relative_intensity": null, "raman_active": true, "kinetic_energy": "O 52%, Mn 18%, As 16%"}, {"frequency_cm-1": 236, "symmetry": "Au", "relative_intensity": 6, "raman_active": false, "kinetic_energy": "O 55%, Ca 17%"}, {"frequency_cm-1": 242, "symmetry": "Ag", "relative_intensity": null, "raman_active": true, "kinetic_energy": "O 75%", "motion": "shifts H₂O groups"}, {"frequency_cm-1": 247, "symmetry": "Ag", "relative_intensity": null, "raman_active": true, "kinetic_energy": "O 53%, Ca 33%"}, {"frequency_cm-1": 248, "symmetry": "Au", "relative_intensity": 2, "raman_active": false, "kinetic_energy": "O 49%, Ca 31%"}, {"frequency_cm-1": 257, "symmetry": "Au", "relative_intensity": 2, "raman_active": false, "kinetic_energy": "O 72%"}, {"frequency_cm-1": 274, "symmetry": "Ag", "relative_intensity": null, "raman_active": true, "kinetic_energy": "O 68%"}, {"frequency_cm-1": 278, "symmetry": "Au", "relative_intensity": 2, "raman_active": false, "kinetic_energy": "O 65%, Ca 19%"}, {"frequency_cm-1": 282, "symmetry": "Ag", "relative_intensity": null, "raman_active": true, "kinetic_energy": "O 49%, Ca 34%"}, {"frequency_cm-1": 292, "symmetry": "Au", "relative_intensity": 2, "raman_active": false, "kinetic_energy": "O 85%", "motion": "bends HAsO₄ groups"}, {"frequency_cm-1": 305, "symmetry": "Ag", "relative_intensity": null, "raman_active": true, "kinetic_energy": "O 75%", "motion": "bends HAsO₄ groups"}, {"frequency_cm-1": 322, "symmetry": "Au", "relative_intensity": 4, "raman_active": false, "kinetic_energy": "O 68%, Ca 22%"}, {"frequency_cm-1": 325, "symmetry": "Ag", "relative_intensity": null, "raman_active": true, "kinetic_energy": "O 81%", "motion": "bends HAsO₄ groups"}, {"frequency_cm-1": 326, "symmetry": "Au", "relative_intensity": 5, "raman_active": false, "kinetic_energy": "O 58%, As 22%, Ca 15%", "motion": "bends HAsO₄ groups"}, {"frequency_cm-1": 338, "symmetry": "Ag", "relative_intensity": null, "raman_active": true, "kinetic_energy": "O 61%, Ca 22%"}, {"frequency_cm-1": 346, "symmetry": "Ag", "relative_intensity": null, "raman_active": true, "kinetic_energy": "O 72%, As 20%", "motion": "bends HAsO₄ groups"}, {"frequency_cm-1": 348, "symmetry": "Au", "relative_intensity": 4, "raman_active": false, "kinetic_energy": "O 75%", "motion": "bends HAsO₄ groups"}, {"frequency_cm-1": 358, "symmetry": "Au", "relative_intensity": 4, "raman_active": false, "kinetic_energy": "O 77%", "motion": "bends HAsO₄ groups"}, {"frequency_cm-1": 358, "symmetry": "Ag", "relative_intensity": null, "raman_active": true, "kinetic_energy": "O 79%", "motion": "bends HAsO₄ groups"}, {"frequency_cm-1": 363, "symmetry": "Au", "relative_intensity": 3, "raman_active": false, "kinetic_energy": "O 76%", "motion": "bends HAsO₄ groups"}, {"frequency_cm-1": 367, "symmetry": "Ag", "relative_intensity": null, "raman_active": true, "kinetic_energy": "O 84%", "motion": "bends HAsO₄ groups"}, {"frequency_cm-1": 387, "symmetry": "Au", "relative_intensity": 7, "raman_active": false, "kinetic_energy": "O 79%, As 15%", "motion": "bends HAsO₄ groups"}, {"frequency_cm-1": 390, "symmetry": "Ag", "relative_intensity": null, "raman_active": true, "kinetic_energy": "O 73%", "motion": "stretches Mn–O"}, {"frequency_cm-1": 395, "symmetry": "Ag", "relative_intensity": null, "raman_active": true, "kinetic_energy": "O 78%", "motion": "bends HAsO₄ groups"}, {"frequency_cm-1": 399, "symmetry": "Au", "relative_intensity": 7, "raman_active": false, "kinetic_energy": "O 73%", "motion": "bends HAsO₄ groups"}, {"frequency_cm-1": 407, "symmetry": "Ag", "relative_intensity": null, "raman_active": true, "kinetic_energy": "O 84%", "motion": "bends HAsO₄ groups"}, {"frequency_cm-1": 409, "symmetry": "Au", "relative_intensity": 7, "raman_active": false, "kinetic_energy": "O 81%", "motion": "bends HAsO₄ groups"}, {"frequency_cm-1": 427, "symmetry": "Ag", "relative_intensity": null, "raman_active": true, "kinetic_energy": "O 63%, H 24%", "motion": "bends HAsO₄ groups"}, {"frequency_cm-1": 428, "symmetry": "Au", "relative_intensity": 3, "raman_active": false, "kinetic_energy": "O 79%", "motion": "bends HAsO₄ groups"}, {"frequency_cm-1": 437, "symmetry": "Ag", "relative_intensity": null, "raman_active": true, "kinetic_energy": "O 84%", "motion": "bends HAsO₄ groups"}, {"frequency_cm-1": 438, "symmetry": "Au", "relative_intensity": 8, "raman_active": false, "kinetic_energy": "O 81%", "motion": "bends HAsO₄ groups"}, {"frequency_cm-1": 446, "symmetry": "Ag", "relative_intensity": null, "raman_active": true, "kinetic_energy": "H 61%, O 31%", "motion": "turns H₂O groups"}, {"frequency_cm-1": 456, "symmetry": "Au", "relative_intensity": 3, "raman_active": false, "kinetic_energy": "H 62%, O 35%", "motion": "turns H₂O groups"}, {"frequency_cm-1": 461, "symmetry": "Ag", "relative_intensity": null, "raman_active": true, "kinetic_energy": "O 90%", "motion": "bends HAsO₄ groups"}, {"frequency_cm-1": 469, "symmetry": "Au", "relative_intensity": 0, "raman_active": false, "kinetic_energy": "O 86%", "motion": "bends HAsO₄ groups"}, {"frequency_cm-1": 548, "symmetry": "Au", "relative_intensity": 7, "raman_active": false, "kinetic_energy": "H 87%", "motion": "turns H₂O groups"}, {"frequency_cm-1": 584, "symmetry": "Au", "relative_intensity": 7, "raman_active": false, "kinetic_energy": "H 88%", "motion": "turns H₂O groups"}, {"frequency_cm-1": 585, "symmetry": "Ag", "relative_intensity": null, "raman_active": true, "kinetic_energy": "H 85%", "motion": "turns H₂O groups"}, {"frequency_cm-1": 614, "symmetry": "Ag", "relative_intensity": null, "raman_active": true, "kinetic_energy": "H 92%", "motion": "turns H₂O groups"}, {"frequency_cm-1": 665, "symmetry": "Au", "relative_intensity": 2, "raman_active": false, "kinetic_energy": "H 90%", "motion": "bends HAsO₄ groups"}, {"frequency_cm-1": 668, "symmetry": "Ag", "relative_intensity": null, "raman_active": true, "kinetic_energy": "H 83%, O 16%", "motion": "bends HAsO₄ groups"}, {"frequency_cm-1": 692, "symmetry": "Au", "relative_intensity": 3, "raman_active": false, "kinetic_energy": "H 89%", "motion": "turns H₂O groups"}, {"frequency_cm-1": 699, "symmetry": "Ag", "relative_intensity": null, "raman_active": true, "kinetic_energy": "O 64%, H 22%", "motion": "stretches As–O"}, {"frequency_cm-1": 703, "symmetry": "Au", "relative_intensity": 4, "raman_active": false, "kinetic_energy": "O 77%, As 16%", "motion": "stretches As–O"}, {"frequency_cm-1": 727, "symmetry": "Au", "relative_intensity": 5, "raman_active": false, "kinetic_energy": "O 75%", "motion": "stretches As–O"}, {"frequency_cm-1": 731, "symmetry": "Ag", "relative_intensity": null, "raman_active": true, "kinetic_energy": "H 81%, O 17%", "motion": "turns H₂O groups"}, {"frequency_cm-1": 739, "symmetry": "Ag", "relative_intensity": null, "raman_active": true, "kinetic_energy": "O 77%", "motion": "stretches As–O"}, {"frequency_cm-1": 764, "symmetry": "Au", "relative_intensity": 2, "raman_active": false, "kinetic_energy": "H 79%, O 20%", "motion": "turns H₂O groups"}, {"frequency_cm-1": 779, "symmetry": "Ag", "relative_intensity": null, "raman_active": true, "kinetic_energy": "H 73%, O 26%", "motion": "turns H₂O groups"}, {"frequency_cm-1": 806, "symmetry": "Ag", "relative_intensity": null, "raman_active": true, "kinetic_energy": "O 81%", "motion": "stretches As–O"}, {"frequency_cm-1": 808, "symmetry": "Au", "relative_intensity": 15, "raman_active": false, "kinetic_energy": "O 70%, H 18%", "motion": "stretches As–O"}, {"frequency_cm-1": 814, "symmetry": "Au", "relative_intensity": 25, "raman_active": false, "kinetic_energy": "O 78%, As 17%", "motion": "stretches As–O antisymmetrically"}, {"frequency_cm-1": 819, "symmetry": "Ag", "relative_intensity": null, "raman_active": true, "kinetic_energy": "O 63%, H 29%", "motion": "stretches As–O"}, {"frequency_cm-1": 827, "symmetry": "Au", "relative_intensity": 8, "raman_active": false, "kinetic_energy": "O 85%", "motion": "stretches As–O"}, {"frequency_cm-1": 841, "symmetry": "Ag", "relative_intensity": null, "raman_active": true, "kinetic_energy": "O 75%, As 16%", "motion": "stretches As–O antisymmetrically"}, {"frequency_cm-1": 851, "symmetry": "Au", "relative_intensity": 4, "raman_active": false, "kinetic_energy": "O 66%, H 24%", "motion": "stretches As–O"}, {"frequency_cm-1": 853, "symmetry": "Ag", "relative_intensity": null, "raman_active": true, "kinetic_energy": "O 83%", "motion": "stretches As–O"}, {"frequency_cm-1": 856, "symmetry": "Au", "relative_intensity": 2, "raman_active": false, "kinetic_energy": "O 85%", "motion": "stretches As–O"}, {"frequency_cm-1": 861, "symmetry": "Ag", "relative_intensity": null, "raman_active": true, "kinetic_energy": "O 75%, As 20%", "motion": "stretches As–O antisymmetrically"}, {"frequency_cm-1": 869, "symmetry": "Ag", "relative_intensity": null, "raman_active": true, "kinetic_energy": "H 47%, O 46%"}, {"frequency_cm-1": 869, "symmetry": "Au", "relative_intensity": 8, "raman_active": false, "kinetic_energy": "O 66%, H 18%, As 17%", "motion": "stretches As–O antisymmetrically"}, {"frequency_cm-1": 878, "symmetry": "Au", "relative_intensity": 12, "raman_active": false, "kinetic_energy": "O 49%, H 40%", "motion": "stretches As–O antisymmetrically"}, {"frequency_cm-1": 896, "symmetry": "Ag", "relative_intensity": null, "raman_active": true, "kinetic_energy": "O 70%, H 16%", "motion": "stretches As–O antisymmetrically"}, {"frequency_cm-1": 1017, "symmetry": "Au", "relative_intensity": 4, "raman_active": false, "kinetic_energy": "H 94%", "motion": "turns H₂O groups"}, {"frequency_cm-1": 1022, "symmetry": "Ag", "relative_intensity": null, "raman_active": true, "kinetic_energy": "H 94%", "motion": "turns H₂O groups"}, {"frequency_cm-1": 1138, "symmetry": "Au", "relative_intensity": 6, "raman_active": false, "kinetic_energy": "H 91%", "motion": "bends HAsO₄ groups"}, {"frequency_cm-1": 1148, "symmetry": "Ag", "relative_intensity": null, "raman_active": true, "kinetic_energy": "H 90%", "motion": "bends HAsO₄ groups"}, {"frequency_cm-1": 1249, "symmetry": "Au", "relative_intensity": 6, "raman_active": false, "kinetic_energy": "H 95%", "motion": "bends HAsO₄ groups"}, {"frequency_cm-1": 1251, "symmetry": "Ag", "relative_intensity": null, "raman_active": true, "kinetic_energy": "H 95%", "motion": "bends HAsO₄ groups"}, {"frequency_cm-1": 1636, "symmetry": "Au", "relative_intensity": 3, "raman_active": false, "kinetic_energy": "H 94%", "motion": "bends H₂O groups"}, {"frequency_cm-1": 1639, "symmetry": "Ag", "relative_intensity": null, "raman_active": true, "kinetic_energy": "H 94%", "motion": "bends H₂O groups"}, {"frequency_cm-1": 1655, "symmetry": "Ag", "relative_intensity": null, "raman_active": true, "kinetic_energy": "H 94%", "motion": "bends H₂O groups"}, {"frequency_cm-1": 1658, "symmetry": "Au", "relative_intensity": 4, "raman_active": false, "kinetic_energy": "H 94%", "motion": "bends H₂O groups"}, {"frequency_cm-1": 2749, "symmetry": "Ag", "relative_intensity": null, "raman_active": true, "kinetic_energy": "H 93%", "motion": "stretches O–H"}, {"frequency_cm-1": 2753, "symmetry": "Au", "relative_intensity": 92, "raman_active": false, "kinetic_energy": "H 93%", "motion": "stretches O–H"}, {"frequency_cm-1": 2961, "symmetry": "Ag", "relative_intensity": null, "raman_active": true, "kinetic_energy": "H 93%", "motion": "stretches O–H"}, {"frequency_cm-1": 2972, "symmetry": "Au", "relative_intensity": 100, "raman_active": false, "kinetic_energy": "H 94%", "motion": "stretches O–H"}, {"frequency_cm-1": 3442, "symmetry": "Ag", "relative_intensity": null, "raman_active": true, "kinetic_energy": "H 94%", "motion": "stretches O–H"}, {"frequency_cm-1": 3458, "symmetry": "Au", "relative_intensity": 27, "raman_active": false, "kinetic_energy": "H 94%", "motion": "stretches O–H"}, {"frequency_cm-1": 3491, "symmetry": "Ag", "relative_intensity": null, "raman_active": true, "kinetic_energy": "H 94%", "motion": "stretches O–H"}, {"frequency_cm-1": 3496, "symmetry": "Au", "relative_intensity": 27, "raman_active": false, "kinetic_energy": "H 94%", "motion": "stretches O–H"}, {"frequency_cm-1": 3590, "symmetry": "Ag", "relative_intensity": null, "raman_active": true, "kinetic_energy": "H 96%", "motion": "stretches O–H symmetrically"}, {"frequency_cm-1": 3594, "symmetry": "Au", "relative_intensity": 13, "raman_active": false, "kinetic_energy": "H 96%", "motion": "stretches O–H symmetrically"}, {"frequency_cm-1": 3650, "symmetry": "Au", "relative_intensity": 29, "raman_active": false, "kinetic_energy": "H 93%", "motion": "stretches O–H antisymmetrically"}, {"frequency_cm-1": 3650, "symmetry": "Ag", "relative_intensity": null, "raman_active": true, "kinetic_energy": "H 93%", "motion": "stretches O–H antisymmetrically"}]}, "ground_state": {"method": "r²SCAN+U+rVV10", "program": "dft", "energy_above_hull_meV_per_atom": 10, "magnetic_order": "antiferromagnetic"}, "notes_on_the_results": {"notes": ["The second strongest line, at 2753 cm⁻¹, is 92% as strong as the strongest, so a small error could make them change places.", "The Born charges, as means over directions and each element's atoms, are 2.41 for Ca, 2.35 for Mn, 0.65 for H, 3.32 for As and −1.53 for O. A line's dipole needn't follow from the mean Born charges, since their principal values run from 0.15 to 2.17 for H and from −2.64 to −0.83 for O.", "A proton lies in a short hydrogen bond, which harmonic vibrations describe poorly."]}, "run_times": {"this_property": ["r²SCAN+U+rVV10 finite-difference Γ-point phonons with their ground state (80 atoms, 24 k-points, spin-polarised): 2.9 h on 16 vCPUs (Intel Xeon).", "r²SCAN+U+rVV10 single point with Berry-phase polarisation, 121 runs (80 atoms, 36 k-points, spin-polarised): 22 s to 3.9 min each on 16 vCPUs, summing to 4.4 h.", "HSE06 single point (80 atoms, 6 k-points, spin-polarised): 2.6 min on 16 vCPUs (Intel Xeon).", "HSE06 DFPT permittivity and Born charges with their ground state (80 atoms, 6 k-points, further k-points of its own for the field's response, spin-polarised): 56 min on 32 vCPUs (Intel Xeon).", "Together these used 147 vCPU-hours."]}}